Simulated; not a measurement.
{"formula": "Dy2Fe14Al3", "space_group": "R-3m", "property": "electric field gradients and quadrupole couplings", "method": {"name": "r²SCAN", "program": "our DFT code", "known_error": "In our tests on 74 crystals, none a known magnet or with a U, 83 quadrupole couplings lay typically 10% from the measured ones, but small ones can be far off, and in four salts with nearly degenerate d orbitals Fe's Mössbauer splittings were mostly 1.6 to 3 times too large."}, "notes": ["The gradients are for atoms at rest. Vzz is the tensor's principal value of largest size. A coupling is the size of eQVzz/h, for the isotope's tabulated quadrupole moment Q (Stone, IAEA, INDC(NDS)-0833, 2021). A site's number counts its element's sites in the structure's order.", "The gradients are those of the magnetic state, whose order, uneven filling of the orbitals or slight distortion can give a site a gradient or an asymmetry that the structure's symmetry forbids. Where it makes a site's atoms differ, the largest is given. An NQR line leaves out the hyperfine field of that order, which would split it.", "In our tests on five metals of lanthanides with 4f in the core, each relaxed in both codes, our DFT code's and VASP's gradients at atoms other than the lanthanide and Pt differed by up to a quarter, and small ones and their asymmetries by more.", "Any hyperfine field from the 4f moments of Dy is left out.", "The remaining notes are on the crystal's structure and ground state.", "Dy is calculated as trivalent, with its 4f electrons held in the core, so their moment and levels are left out. Its PAW file is pslibrary's, regenerated with an added f projector that was set by agreement with VASP.", "r²SCAN puts the magnetic metals Cr, Fe and Co too low in energy beside many of their compounds, so one that has been made can seem unstable, most of all where that element is among its competing phases.", "r²SCAN can give a metal moments that are too large, or that the real one lacks, and can choose the wrong order."], "caution": "Some of these results are doubtful; see the notes after them.", "values": {"sites": {"Dy": {"Vzz_1e21_V_per_m2": null}, "Fe1": {"Vzz_1e21_V_per_m2": -1.23, "asymmetry": 0.0}, "Fe2": {"Vzz_1e21_V_per_m2": -4.19, "asymmetry": 0.71}, "Fe3": {"Vzz_1e21_V_per_m2": -3.53, "asymmetry": 0.65}, "Al": {"Vzz_1e21_V_per_m2": 2.22, "asymmetry": 0.93, "Vzz_axis": "at 62° to its shortest bond (to Fe)", "isotope": "27Al", "quadrupole_coupling_size_MHz": 7.86, "highest_NQR_line_MHz": 2.1}}}, "structure": {"cell": {"a": 8.519, "c": 12.78}, "sites": [["Dy", "6c", 0, 0, 0.3484], ["Fe", "6c", 0, 0, 0.0937], ["Fe", "18f", 0.2947, 0, 0], ["Fe", "18h", 0.1658, 0.8342, 0.4938], ["Al", "9d", 0.5, 0, 0.5]], "relaxed_in": "r²SCAN", "starting_structure": "a calculated one from the Materials Project"}, "ground_state": {"method": "r²SCAN", "program": "our DFT code", "energy_above_hull_meV_per_atom": 86, "magnetic_order_without_4f_moments": "ferromagnetic"}, "notes_on_the_results": {"notes": ["In 10²¹ V/m², Vzz comes out as +5.82 (asymmetry 0.00) at Dy. That isn't given as a value, since the 4f electrons are frozen as a round shell, which leaves out their own gradient.", "By Löwdin's projections, Al's p orbital along the axis of Vzz holds 0.93 electrons, and the two across it 0.98 each on average. These counts move charge from anions to cations, so they compare only between sites with like neighbours, and to about 0.03 electron. In our tests an imbalance of under 0.2 electron followed the gradient poorly.", "At Fe1, Fe2 and Fe3, a coarser mesh of k-points may change the gradient by up to a quarter, or by 0.04 × 10²¹ V/m² where it is small.", "Where the asymmetry is near 1, Vzz's sign and axis say little."]}, "run_times": {"this_property": ["Our DFT code, r²SCAN single point with electric field gradients, 2 runs (19 atoms, spin-polarised): 55 s (400 k-points) and 99 s (864 k-points) on 16 vCPUs (AMD EPYC).", "Our DFT code, r²SCAN single point (19 atoms, 400 k-points, spin-polarised): 74 s on 16 vCPUs (AMD EPYC).", "Together these used 61 vCPU-minutes."]}}